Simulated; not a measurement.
{"formula": "Pb2V2O7", "space_group": "P2_1/c", "property": "band gap", "method": {"name": "HSE06, without phonons or spin–orbit coupling, but for the values that name the coupling", "program": "dft"}, "notes": ["HSE06's band edges were sought on its k-mesh, at points where the ground state's bands lie at or near their edges, and where its own levels pointed to a narrower gap. So a place that symmetry doesn't fix is usually taken from those bands, and is only rough.", "The change that spin–orbit coupling makes to the gap is from HSE06 made self-consistent with it.", "Coordinates of k are in the reciprocal axes of the conventional cell."], "structure": {"cell": {"a": 7.126, "b": 7.177, "c": 13.462, "beta": 106.56}, "sites": [["Pb", "4e", 0.0541, 0.0944, 0.3686], ["Pb", "4e", 0.3314, 0.1817, 0.1572], ["V", "4e", 0.2034, 0.5601, 0.3908], ["V", "4e", 0.3837, 0.6793, 0.0844], ["O", "4e", 0.0019, 0.1921, 0.1604], ["O", "4e", 0.1544, 0.1211, 0.9603], ["O", "4e", 0.2151, 0.5023, 0.0485], ["O", "4e", 0.2736, 0.02, 0.7915], ["O", "4e", 0.2956, 0.673, 0.6559], ["O", "4e", 0.399, 0.09, 0.3464], ["O", "4e", 0.399, 0.7018, 0.4697]], "relaxed_in": "r²SCAN", "starting_structure": "a measured one from the Crystallography Open Database"}, "values": {"band_gap_eV": 4.07, "gap_type": "indirect, but nearly direct", "valence_top_at": "near k = (0.3, 0, 0.04)", "conduction_bottom_at": "near k = (0.43, 0, −0.36)", "least_direct_gap_eV": 4.09, "least_direct_gap_at": "zone-boundary point k = (0.5, 0, 0)", "band_gap_with_spin_orbit_eV": 3.97, "least_direct_gap_with_spin_orbit_eV": 3.98}, "ground_state": {"method": "r²SCAN", "program": "dft", "energy_above_hull_meV_per_atom": 0, "band_gap_eV": 3.15, "band_gap_with_spin_orbit_eV": 3.07, "magnetic_order": "none"}, "notes_on_the_results": {"notes": ["At their nearest, the two edges' k-points lie 0.19 Å⁻¹ apart."], "on_the_method": {"known_error": "In our tests on 35 oxides of early transition metals to which it gave over 4 eV, HSE06's gap was always wider than the measured one, mostly an edge of absorption, by 1.0 eV on average."}}, "run_times": {"this_property": ["HSE06 single point with band energies (44 atoms, 12 k-points, bands at 8 k-points): 43 s on 32 vCPUs (AMD EPYC).", "HSE06 single point with band energies (44 atoms, 9 k-points, bands at 3 k-points): 39 s on 16 vCPUs (AMD EPYC).", "HSE06+SOC single point with band energies (44 atoms, 9 k-points, bands at 3 k-points): 3.3 min on 32 vCPUs (AMD EPYC).", "Together these used 2.3 vCPU-hours."]}}